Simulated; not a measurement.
{"formula": "Ca3Rh2H12", "space_group": "P-3m1", "property": "refractive index and optical absorption", "method": {"name": "r²SCAN by independent particles, moved to HSE06's gap, without excitons, local fields, phonons or spin–orbit coupling", "program": "dft", "known_error": "In our tests on 54 crystals with direct gaps over 1.2 eV, it missed the refractive index measured below the gap by 3% on average, while Abbe numbers were about a quarter too high, and absorption near the edge was often only half the measured."}, "notes": ["If this gap lies between the filled and the empty d levels of Rh, excitations within that shell can absorb light far below it.", "The onsets share the error of HSE06's gap. In our tests on 13 compounds of Ru, Rh or Os without moments, to which it gave under 2.3 eV, HSE06's gap was always wider than the measured one, by 0.35 eV on average.", "The remaining notes are on the crystal's structure and ground state.", "The gap in r²SCAN is typically 20 to 30% too narrow, by our tests."], "caution": "Some of these results are doubtful; see the notes after them.", "values": {"refractive_index_at_long_wavelengths": 2.13, "electronic_permittivity": 4.54, "refractive_index_at_589_nm": 2.21, "refractive_index_at_589_nm_by_polarisation": {"across c": 2.2, "along c": 2.24}, "birefringence_at_long_wavelengths": 0.028, "birefringence_at_589_nm": 0.036, "abbe_number": 19, "onset_of_direct_absorption_at_1_per_μm_eV": 4.29, "onset_above_band_gap_eV": 0.43, "onset_of_direct_absorption_at_10_per_μm_eV": 4.44, "direct_absorption_at_589_nm_per_μm": 0, "efficiency_of_an_ideal_solar_cell_0.5_μm_thick_by_direct_absorption_percent": 0.0}, "structure": {"cell": {"a": 4.905, "c": 8.162}, "sites": [["Ca", "1a", 0, 0, 0], ["Ca", "2d", "1/3", "2/3", 0.3625], ["Rh", "2d", "1/3", "2/3", 0.748], ["H", "6i", 0.1739, 0.8261, 0.632], ["H", "6i", 0.4887, 0.5113, 0.8681]], "relaxed_in": "r²SCAN", "starting_structure": "a guess, made by putting other elements into another crystal's structure, and relaxing or resizing it with learned potentials"}, "ground_state": {"method": "r²SCAN", "program": "dft", "energy_above_hull_meV_per_atom": 0, "magnetic_order": "none"}, "notes_on_the_results": {"notes": ["Every transition is moved up by 0.69 eV, which makes the least direct gap 4.15 eV, as in HSE06. The band gap in HSE06 is 3.86 eV, and without phonons nothing is absorbed between the two.", "The transition across r²SCAN's least direct gap, at M, is forbidden or nearly so: its Kane energy 2|p|²/m is under 0.01 eV. The first transition at that point whose mean Kane energy is 1 eV or more lies 0.85 eV higher.", "The polarisations' onsets lie close together: their spread, from where one reaches 1 per μm to where all do, is 0.05 eV.", "Up to 11 eV, the mean ε₂, smoothed by 0.1 eV, has peaks of 8.4 at 5.4 eV and 4.9 at 7.8 eV.", "Spin–orbit coupling, which is left out, narrows the band gap by 0.06 eV, and may move the onsets by as much.", "The remaining notes are on the crystal's structure and ground state.", "The crystal's relaxation began in space group C2 with 17 atoms in the primitive cell, and ended within 0.03 Å of the higher symmetry of space group P-3m1."]}, "run_times": {"this_property": ["HSE06 single point with band energies (17 atoms, 36 k-points, bands at 6 k-points): 32 s on 16 vCPUs (AMD EPYC).", "r²SCAN single point with independent-particle optics (17 atoms, 96 k-points, 24-point k-mesh for the optics, 105 bands, k·p interpolation between the k-points): 44 s on 4 vCPUs (AMD EPYC).", "r²SCAN single point with independent-particle optics (17 atoms, 96 k-points, 1 k-point for the optics, 50 empty bands): 15 s on 4 vCPUs (AMD EPYC).", "Together these used 12 vCPU-minutes."]}}